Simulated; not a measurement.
{"formula": "CeSI", "space_group": "Pbca", "property": "electric field gradients and quadrupole couplings", "method": {"name": "r²SCAN+rVV10", "program": "dft", "known_error": "In our tests on 74 crystals, none a known magnet or with a U, 83 quadrupole couplings lay typically 10% from the measured ones, but small ones can be far off, and in four salts with nearly degenerate d orbitals Fe's Mössbauer splittings were mostly 1.6 to 3 times too large."}, "notes": ["The gradients are for atoms at rest. Vzz is the tensor's principal value of largest size. A coupling is the size of eQVzz/h, for the isotope's tabulated quadrupole moment Q (Stone, IAEA, INDC(NDS)-0833, 2021).", "Spin–orbit coupling is left out, which can move the gradients at and beside Ce and I. In our tests it moved some heavy elements' by next to nothing, and Bi's in Bi₂Se₃ by over half.", "The gradients are those of the magnetic state, whose order, uneven filling of the orbitals or slight distortion can give a site a gradient or an asymmetry that the structure's symmetry forbids. Where it makes a site's atoms differ, the largest is given. An NQR line leaves out the hyperfine field of that order, which would split it.", "The remaining notes are on the crystal's structure and ground state.", "A real form can lie above another if it is made at high pressure or temperature. DFT can also misrank two forms, as r²SCAN puts rutile above anatase, and hcp Co above bcc.", "r²SCAN leaves the 4f electron of trivalent Ce at the Fermi level, which can make an insulator a metal. A partly filled 4f shell has several states in r²SCAN, and a calculation can end in one that is up to 0.1 eV per atom above the lowest.", "r²SCAN+rVV10 can choose the wrong magnetic order, or give one to a crystal that really has none."], "caution": "Some of these results are doubtful; see the notes after them.", "values": {"sites": {"Ce": {"Vzz_1e21_V_per_m2": null}, "S": {"Vzz_1e21_V_per_m2": -1.16, "asymmetry": 0.98, "isotope": "33S", "quadrupole_coupling_size_MHz": 1.95, "highest_NQR_line_MHz": 1.12}, "I": {"Vzz_1e21_V_per_m2": -14.3, "asymmetry": 0.84, "Vzz_axis": "at 67° to its shortest bond (to Ce)", "isotope": "127I", "quadrupole_coupling_size_MHz": 239, "highest_NQR_line_MHz": 64.8}}}, "structure": {"cell": {"a": 7.041, "b": 14.353, "c": 7.34}, "sites": [["Ce", "8c", 0.2425, 0.0839, 0.0289], ["S", "8c", -0.0004, 0.5242, 0.7576], ["I", "8c", 0.1835, 0.6989, 0.4072]], "relaxed_in": "r²SCAN+rVV10", "starting_structure": "a measured one from the Crystallography Open Database"}, "ground_state": {"method": "r²SCAN+rVV10", "program": "dft", "energy_above_hull_meV_per_atom": 6, "magnetic_order": "ferromagnetic", "kind_of_order_is_decided_in_this_method": false}, "notes_on_the_results": {"notes": ["In 10²¹ V/m², Vzz comes out as +6.6 (asymmetry 0.94) at Ce. That isn't given as a value, since the f shell may be partly filled, and this calculation can't be relied on for which of its orbitals are filled.", "By Löwdin's projections, I's p orbital along the axis of Vzz holds 1.85 electrons, and the two across it 1.74 each on average. These counts move charge from anions to cations, so they compare only between sites with like neighbours, and to about 0.03 electron. In our tests an imbalance of under 0.2 electron followed the gradient poorly.", "Where the asymmetry is near 1, Vzz's sign and axis say little.", "The remaining notes are on the crystal's structure and ground state.", "The crystal lies 6 meV per atom above another structure of this formula, one built by analogy with a form of SmSI, in space group R-3m.", "The magnetic order is undecided, since the lowest states are too close to rank with confidence.", "Beside the open 4f shell of trivalent Ce, the gap in r²SCAN+rVV10 usually opens at the 4f levels, and one of this size was typically a third of HSE06's in our tests."]}, "run_times": {"this_property": ["r²SCAN+rVV10 single point with electric field gradients (24 atoms, 60 k-points, spin-polarised): 25 min on 16 vCPUs (AMD EPYC).", "r²SCAN+rVV10 single point (24 atoms, 60 k-points, spin-polarised): 24 min on 16 vCPUs (AMD EPYC).", "Together these used 13 vCPU-hours."]}}